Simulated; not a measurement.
{"formula": "Sr3Nb2O8", "space_group": "R-3m", "property": "band gap", "method": {"name": "HSE06, without phonons or spin–orbit coupling, but for the values that name the coupling", "program": "dft"}, "notes": ["HSE06's band edges were sought on its k-mesh, at points where the ground state's bands lie at or near their edges, and where its own levels pointed to a narrower gap. So a place that symmetry doesn't fix is usually taken from those bands, and is only rough.", "Coordinates of k are in the reciprocal axes of the conventional cell."], "structure": {"cell": {"a": 5.927, "c": 20.098}, "sites": [["Sr", "3a", 0, 0, 0], ["Sr", "6c", 0, 0, 0.1945], ["Nb", "6c", 0, 0, 0.404], ["O", "6c", 0, 0, 0.3131], ["O", "18h", 0.1629, 0.8371, 0.1008]], "relaxed_in": "r²SCAN", "starting_structure": "a calculated one from the Alexandria database"}, "values": {"band_gap_eV": 5.82, "gap_type": "indirect", "valence_top_at": "near k = (0.43, 0, 1.4)", "conduction_bottom_at": "Γ", "least_direct_gap_eV": 5.86, "least_direct_gap_at": "Γ", "band_gap_with_spin_orbit_eV": 5.83}, "ground_state": {"method": "r²SCAN", "program": "dft", "energy_above_hull_meV_per_atom": 62, "band_gap_eV": 4.95, "magnetic_order": "none"}, "notes_on_the_results": {"notes": ["The gap with spin–orbit coupling is HSE06's, plus the 0.01 eV that the coupling adds to the gap in r²SCAN on this structure."], "on_the_method": {"known_error": "In our tests on 35 oxides of early transition metals to which it gave over 4 eV, HSE06's gap was always wider than the measured one, mostly an edge of absorption, by 1.0 eV on average."}}, "run_times": {"this_property": ["HSE06 single point with band energies (13 atoms, 25 k-points, bands at 2 k-points): 11 s on 16 vCPUs (AMD EPYC).", "r²SCAN+SOC single point with band energies (13 atoms, 4×4×4 k-mesh, with a search for the band edges over many further k-points): 9 s on 16 vCPUs (AMD EPYC).", "Together these used 5.3 vCPU-minutes.", "Of these, the runs added for a study of the band edges with spin–orbit coupling (methods run: r²SCAN+SOC) used 2.4 vCPU-minutes.", "A calculation may also rest on runs that weren't added for it."]}}